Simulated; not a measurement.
{"formula": "Sc4ZrCo", "space_group": "P4/mmm", "property": "relaxed structure and formation energy", "method": {"name": "r²SCAN", "program": "dft", "known_error": "On magnetic metals in our tests, it missed measured formation enthalpies by 0.08 eV per atom and volumes by 2% on average. Its competing phases and elements may have used any of our builds. Put on one zero, their energies agreed within 0.13 meV per atom in nine of ten, but about one magnetic run in fifty ended in another state."}, "notes": ["A learned potential took the relaxation's first steps, and DFT finished it. No distortion of lower symmetry was looked for, except any that an order of spins or orbitals brings, so the crystal may be unstable against one.", "The hull is built from a list of measured and predicted phases of these elements, in the same method. Most of those were relaxed by a learned potential and then loosely by DFT, which in a few left the potential's cell as it was.", "In our tests the cohesive energies of 22 transition metals missed by 0.4 eV per atom on average, and a compound carries its elements' errors in proportion.", "The states at the Fermi level are averaged over about 0.1 eV.", "A label such as Sc1 counts that element's sites, in the structure's order.", "The formation energy is relative to hcp Sc (ferromagnetic in r²SCAN, unlike the real metal; the moments lower that metal by about 40 meV per Sc atom), ω-Zr (lower in r²SCAN than its usual form) and ferromagnetic fcc Co (lower in r²SCAN than its usual form).", "Our list of phases has no other structure of this formula, so none was compared.", "r²SCAN puts the magnetic metals Cr, Fe and Co too low in energy beside many of their compounds, so one that has been made can seem unstable, most of all where that element is among its competing phases. In our tests, the formation energies of CoSb, Co₂P, Zr₂Co, HfCo₂, FeGe, FeSi and Cr₃Si lay about 0.1 to 0.2 eV per atom above measured ones, but those of Pt's alloys with Cr or Fe (CrPt₃, FePt, FePt₃ and Fe₃Pt) lay about as far below.", "r²SCAN can give a metal moments that are too large, or that the real one lacks, and can choose the wrong order."], "caution": "Some of these results are doubtful; see the notes after them.", "values": {"formation_energy_eV_per_atom": -0.081, "energy_above_hull_meV_per_atom": 36, "cohesive_energy_eV_per_atom": 4.5, "band_gap_eV": 0.0, "states_at_fermi_level_per_eV_per_atom": 1.0, "unenhanced_sommerfeld_coefficient_mJ_per_K2_per_mol_of_atoms": 2.35, "density_g_per_cm3": 4.19, "volume_Å3_per_atom": 21.78, "magnetic_order": "ferromagnetic", "kind_of_order_is_decided_in_this_method": false, "net_moment_μB_per_formula_unit": 1.05, "dimensions_of_bonding": 3, "is_polar": false, "nearest_neighbours_Å": {"Sc–Co": 2.72, "Sc–Sc": 3.03, "Zr–Zr": 3.19}, "neighbours": {"Sc1": "4 Co at 2.72 Å and 9 Sc (1 at 3.03, 4 at 3.19 and 4 at 3.47 Å)", "Sc2": "8 Sc (4 at 3.19 and 4 at 3.47 Å) and 4 Zr at 3.19 Å [cuboctahedron]", "Zr": "4 Zr at 3.19 Å and 8 Sc at 3.19 Å [cuboctahedron]", "Co": "8 Sc at 2.72 Å [cube]"}, "shortest_distances_of_other_pairs_Å": {"Co–Co": 3.19}, "lowest_mixture_of_other_formulas": [{"formula": "Sc", "share_of_atoms": 0.573}, {"formula": "ScZrCo2", "space_group": "Fm-3m", "share_of_atoms": 0.333, "formation_energy_eV_per_atom": -0.344, "structure_is_from": "the Materials Project"}, {"formula": "ScZr8", "space_group": "P6/mmm", "share_of_atoms": 0.094, "formation_energy_eV_per_atom": -0.02, "structure_is_by_analogy": true}], "energy_above_that_mixture_meV_per_atom": 36}, "structure": {"cell": {"a": 3.193, "c": 12.821}, "sites": [["Sc", "2g", 0, 0, 0.3819], ["Sc", "2h", 0.5, 0.5, 0.1763], ["Zr", "1a", 0, 0, 0], ["Co", "1d", 0.5, 0.5, 0.5]], "relaxed_in": "r²SCAN", "before_relaxation": {"source": "a calculated one from the Alexandria database", "space_group": "P4/mmm", "cell": {"a": 3.185, "c": 12.654}, "sites": [["Sc", "2g", 0, 0, 0.381], ["Sc", "2h", 0.5, 0.5, 0.1758], ["Zr", "1a", 0, 0, 0], ["Co", "1d", 0.5, 0.5, 0.5]]}}, "notes_on_the_results": {"notes": ["The magnetic order is undecided, since the lowest states are too close to rank with confidence."]}, "run_times": {"relaxation_and_ground_state": ["The learned potential PET-OMat, first guess at the structure, which DFT may not use (6 atoms): 7 s on 4 vCPUs (Intel Xeon).", "r²SCAN single point, 9 runs: from 10 s (6 atoms, 256 k-points, light settings) to 43 s (12 atoms, 128 k-points, spin-polarised, light settings) on 4 vCPUs (Intel Xeon), summing to 3.6 min.", "r²SCAN single point, 3 runs (spin-polarised): from 30 s (24 atoms, 64 k-points, light settings) to 60 s (12 atoms, 338 k-points) on 16 vCPUs (Intel Xeon), summing to 2.3 min.", "r²SCAN relaxation, 2 runs (spin-polarised): 14 s (6 atoms, 288 k-points, 5 steps) and 49 s (12 atoms, 338 k-points, 4 steps) on 16 vCPUs (Intel Xeon).", "r²SCAN single point with band energies (6 atoms, 676 k-points, bands at 198 k-points, spin-polarised): 15 s on 16 vCPUs (Intel Xeon).", "Together these used 73 vCPU-minutes."]}}